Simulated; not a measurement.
{"formula": "Cs2NaScCl6", "space_group": "Fm-3m", "property": "electric field gradients and quadrupole couplings", "method": {"name": "r²SCAN+rVV10", "program": "dft", "known_error": "In our tests on 74 crystals, 83 quadrupole couplings of various elements lay typically 10% from the measured ones, and within 25% four times in five, though small ones can be far off."}, "notes": ["The gradients are for atoms at rest. Vzz is the tensor's principal value of largest size. A coupling is the size of eQVzz/h, for the isotope's tabulated quadrupole moment Q (Stone, IAEA, INDC(NDS)-0833, 2021).", "The remaining notes are on the crystal's structure and ground state.", "The gap of a halide in r²SCAN+rVV10 is typically 25 to 35% too narrow, by our tests."], "structure": {"cell": {"a": 10.406}, "sites": [["Cs", "8c", 0.25, 0.25, 0.25], ["Na", "4a", 0, 0, 0], ["Sc", "4b", 0.5, 0.5, 0.5], ["Cl", "24e", 0.2613, 0, 0]], "relaxed_in": "r²SCAN+rVV10", "starting_structure": "a calculated one from the Open Quantum Materials Database"}, "values": {"sites": {"Cs": {"Vzz_1e21_V_per_m2": 0.0}, "Na": {"Vzz_1e21_V_per_m2": 0.0}, "Sc": {"Vzz_1e21_V_per_m2": 0.0}, "Cl": {"Vzz_1e21_V_per_m2": 5.43, "asymmetry": 0.0, "Vzz_axis": "along ⟨100⟩ (along its bonds to Na and Sc)", "isotope": "35Cl", "quadrupole_coupling_size_MHz": 10.7, "highest_NQR_line_MHz": 5.37}}}, "ground_state": {"method": "r²SCAN+rVV10", "program": "dft", "energy_above_hull_meV_per_atom": 0, "magnetic_order": "none"}, "notes_on_the_results": {"notes": ["Among the atoms of Cl, Vzz lies along 3 different directions.", "By Löwdin's projections, Cl's p orbital along the axis of Vzz holds 1.80 electrons, and the two across it 1.86 each on average. These counts move charge from anions to cations, so they compare only between sites with like neighbours, and to about 0.03 electron. In our tests an imbalance of under 0.2 electron followed the gradient poorly.", "The remaining notes are on the crystal's structure and ground state.", "The crystal's relaxation began in space group C2/m with 10 atoms in the primitive cell, and ended within 0.03 Å of the higher symmetry of space group Fm-3m."]}, "run_times": {"this_property": ["r²SCAN+rVV10 single point with electric field gradients (10 atoms, 5×5×5 k-mesh): 25 s on 4 vCPUs (Intel Xeon).", "r²SCAN+rVV10 single point (10 atoms, 5×5×5 k-mesh): 28 s on 4 vCPUs (Intel Xeon).", "Together these used 3.5 vCPU-minutes."]}}